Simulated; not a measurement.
{"material": "A free film of antipolar orthorhombic (Pbca) ZrO2 with (100) faces, 6 layers of cations thick, at +3% biaxial strain, bare", "series": ["A free film of antipolar orthorhombic (Pbca) ZrO2 with (100) faces, 6 layers of cations thick, bare. What changes is the strain.", "A free film of ZrO2 with faces that come from the fluorite cube's {100}, 6 layers of cations thick, at +3% biaxial strain, bare. What changes is the phase and its face.", "A free film of a compound in the phase antipolar orthorhombic (Pbca) with (100) faces, 6 layers of cations thick, at +3% biaxial strain, bare. What changes is the compound."], "method": "Plane-wave PAW DFT in VASP 6.6.1, with static nuclei and a 600 eV cutoff, on a neutral periodic film of Zr12O24 with 14 Å of vacuum and a dipole correction. It was cut from the crystal's r²SCAN+rVV10 structure (indexed on a cell of 10.068, 5.263 and 5.085 Å at 90.0°, 90.0° and 90.0°), with a face of 5.238 × 5.421 Å at 90.0°. Energies are on a 2×2 k-mesh that is shifted off Γ. Levels are on a 2×2 one with Γ, which can miss a band's edge, and so are HSE06's energies, as differences from r²SCAN+rVV10's. One-shot HSE06 is HSE06's energy and levels on r²SCAN+rVV10's orbitals, without self-consistency. There is no vibrational energy, substrate or electrode. The learned potential PET-MAD, with an electrostatic term of ours, relaxed 299 arrangements of a face on 1 cut between the layers of cations, with the inside held, and then 32 whole films. It also relaxed 45 starts made from the forms that like films take at another thickness or strain, in a smaller cell or in a like compound. With steps from PET-MAD, r²SCAN+rVV10 relaxed 6 structures, and this is the lowest that keeps the phase. The others ended +0.12, -0.43, -0.52, -0.56 and -0.68 eV from it. No larger cell was searched, and no other phase unless this film or a like one fell into it. Every atom was free, with no symmetry. The other functionals' values are single points on that structure and on its crystal's. By our own marks, a film keeps its phase if at most a twentieth of its middle layers' bonds break, as few are new, and as vectors they lie within 0.35 Å of the crystal's on average. A bond that moves by over 1.2 Å counts as broken.", "known_errors": ["r²SCAN+rVV10's bare surface energies, as means over Wulff shapes, against 17 measured on oxides, nearly all by calorimetry on powders: 28% off on average (our mark is 25%), and 7 are too large in size; the changes between them are 79% off (mark 50%), and 37 of 49 go the right way. This missed our marks. The measurements disagree too: monoclinic ZrO2 has 3.45 J/m² by its heat of solution (Radha et al., 2009), and 1.93 by that of adsorbing water (Drazin and Castro, 2015).", "r²SCAN+rVV10's shifts of the outer atoms, against 18 from diffraction on TiO2, Al2O3, MgO and ZnO: 64% off on average (our mark is 40%), and 12 are too large in size; 16 of 18 have the right sign. This missed our marks.", "The crystals' ionisation energies in HSE06, one-shot or self-consistent, against 9 from photoemission on oxides and GaN: 7% off on average (our mark is 10%), and 3 are too large in size; the changes between them are 71% off (mark 50%), and 24 of 27 go the right way. This missed our marks.", "A search with twice the effort, from another seed, found a lower form, by over 0.02 J/m², in 0 of 40 bare films that keep their phase. The largest gain was 0.00 J/m², or 0% of their mean surface energy.", "The records give the forms so found, but a film with no such start may have missed as much.", "In PBEsol, Quantum ESPRESSO's energies for each area differ from VASP's by 1.1% on average, in 82 of our bare films.", "On average over the 319 of our bare ZrO2 films that had both, one-shot HSE06 differs from self-consistent HSE06 by 0.2% in the energy for each area, +0.05 eV (+0.6%) in the ionisation energy and +0.12 eV (+2.4%) in the gap."], "doubts": ["Some of these results are doubtful; see the notes after them."], "thickness_at_the_crystal's_density_nm": 1.47, "r²SCAN+rVV10_phase": "Of the 40 bonds that its middle has as cut, it has broken 0, and it has made 0 new. As vectors they lie 0.04 Å from the crystal's. The coordination there is 6.8. So it keeps its phase. It is only metastable, as another film that was found lies 0.68 eV a cell (57 meV per cation) lower in r²SCAN+rVV10, at the same lattice. Of the 40 bonds that that one's middle has as cut, it has broken 8, and it has made 4 new. As vectors they lie 0.49 Å from the crystal's. The coordination there is 6.7. So it has left its phase, as it was cut. Of the compound's crystals that we calculated, each turned and strained to fit, the nearest to its middle is monoclinic (P2₁/c), with the atoms a root-mean-square 0.06 Å off, and the next is antipolar orthorhombic (Pbca), at 0.42 Å.", "energies": {"about": "The film's energy over that of its crystal under the same strain, for the area of its two faces, so it's their mean.", "surface_energy_J_per_m2": {"r²SCAN+rVV10": 1.919, "r²SCAN": 1.688, "PBEsol": 1.533, "LDA": 1.739, "one-shot HSE06": 1.556, "HSE06": 1.553, "spread_as_percent_of_the_main_value": 20}, "the_compound's_usual_phase": "monoclinic (P2₁/c)", "the_film's_energy_over_that_phase's_crystal_meV_per_cation": {"r²SCAN+rVV10": 661.4, "r²SCAN": 602.4, "PBEsol": 576.3, "LDA": 658.1, "one-shot HSE06": 600.1, "HSE06": 599.6}, "its_own_crystal's_part_of_that_meV_per_cation": {"r²SCAN+rVV10": 94.6, "r²SCAN": 103.9, "PBEsol": 123.4, "LDA": 144.6, "one-shot HSE06": 140.6, "HSE06": 140.9}}, "r²SCAN+rVV10_stress": {"about": "The film's stress beyond its crystal's, as the mean of its two faces. It's positive where a face would shrink, and x is along the cell's first axis.", "surface_stress_N_per_m": {"xx": -2.76, "yy": -0.52, "xy": 0.0}, "the_crystal's_own_GPa": {"xx": 10.77, "yy": 11.7, "xy": 0.0}}, "levels_eV": {"the_top's_vacuum_over_the_bottom's": {"r²SCAN+rVV10": 0.0, "r²SCAN": 0.0, "PBEsol": 0.0, "LDA": 0.0, "HSE06": 0.0}, "about_the_edges": "Against the vacuum beside each face. The film's own edges are its last filled and first empty levels, wherever in the film they lie. The crystal's edges are those of the bulk, placed by the mean potential at the middle layers' cations, so they leave out surface states and confinement.", "the_film's_own_edges": {"r²SCAN+rVV10": {"top": {"ionisation_energy": 7.43, "electron_affinity": 3.65}, "bottom": {"ionisation_energy": 7.43, "electron_affinity": 3.65}, "gap": 3.78}, "one-shot HSE06": {"top": {"ionisation_energy": 8.16, "electron_affinity": 3.19}, "bottom": {"ionisation_energy": 8.16, "electron_affinity": 3.19}, "gap": 4.97}, "HSE06": {"top": {"ionisation_energy": 8.14, "electron_affinity": 3.31}, "bottom": {"ionisation_energy": 8.14, "electron_affinity": 3.3}, "gap": 4.83}}, "the_crystal's_edges": {"r²SCAN+rVV10": {"top": {"ionisation_energy": 7.92, "electron_affinity": 3.79}, "bottom": {"ionisation_energy": 7.91, "electron_affinity": 3.79}, "gap": 4.12}, "one-shot HSE06": {"top": {"ionisation_energy": 8.66, "electron_affinity": 3.33}, "bottom": {"ionisation_energy": 8.65, "electron_affinity": 3.33}, "gap": 5.32}, "HSE06": {"top": {"ionisation_energy": 8.69, "electron_affinity": 3.46}, "bottom": {"ionisation_energy": 8.69, "electron_affinity": 3.45}, "gap": 5.23}}}, "r²SCAN+rVV10_structure": {"about": "Coordinations are Hoppe's effective ones, with their weighted bond lengths. An anion's charge is Bader's, with its hydrogens'. A face's anions are those down to 1.2 Å under its outer layer of cations.", "space_group_within_0.05_A": "P2_1/c", "its_cut_leaves_two_like_faces": true, "the_crystal": {"coordination": 6.7, "bond_A": 2.171, "bader_charge_e": 2.68, "anions": ["8 O on 3 cations at 2.15 Å, -1.33 e", "8 O on 4 cations at 2.21 Å, -1.35 e"]}, "layers_of_cations_from_the_top": {"coordination": [5.1, 6.7, 6.8, 6.8, 6.7, 5.1], "bond_A": [2.088, 2.169, 2.174, 2.174, 2.169, 2.088], "bader_charge_e": [2.58, 2.66, 2.68, 2.68, 2.66, 2.58]}, "spacings_between_them_A": [2.185, 2.668, 2.23, 2.668, 2.185], "their_changes_from_the_crystal's_percent": [-2.3, 0.1, -0.3, 0.1, -2.3], "each_face's_anions_and_any_foreign_ones_inside": {"top": ["2 O on 2 cations at 1.98 Å, -1.21 e", "2 O on 4 cations at 2.27 Å, -1.38 e"], "bottom": ["2 O on 2 cations at 1.98 Å, -1.21 e", "2 O on 4 cations at 2.27 Å, -1.38 e"]}, "cell_A": [[5.238, 0.0, 0.0], [0.0, 5.421, 0.0], [0.0, 0.0, 28.0]], "fractional_positions": {"O": "0.5703 0.3244 0.7495; 0.0703 0.1815 0.7495; 0.5074 0.7751 0.6861; 0.0073 0.7304 0.6861; 0.4941 0.2478 0.6626; 0.9941 0.2578 0.6626; 0.8703 0.8753 0.6018; 0.3703 0.6301 0.6018; 0.3639 0.1260 0.5727; 0.8639 0.3795 0.5727; 0.4998 0.7383 0.5087; 0.9998 0.7672 0.5087; 0.9988 0.2383 0.4913; 0.4988 0.2671 0.4913; 0.1347 0.6257 0.4273; 0.6346 0.8793 0.4273; 0.6281 0.3749 0.3982; 0.1281 0.1297 0.3982; 0.0043 0.7472 0.3374; 0.5043 0.7573 0.3374; 0.4910 0.2299 0.3139; 0.9910 0.2746 0.3139; 0.9277 0.8240 0.2505; 0.4277 0.6805 0.2505", "Zr": "0.7606 0.0747 0.7131; 0.2606 0.4311 0.7131; 0.2491 0.9542 0.6351; 0.7491 0.5511 0.6351; 0.7454 0.0443 0.5398; 0.2454 0.4615 0.5398; 0.2531 0.9614 0.4602; 0.7531 0.5441 0.4601; 0.2494 0.4538 0.3649; 0.7494 0.0507 0.3649; 0.7377 0.5741 0.2868; 0.2377 0.9305 0.2868"}}, "notes_on_the_results": {"doubts": ["Any faces with which it leaves its phase are passed over, so its faces needn't be those that it has at other thicknesses.", "No barrier towards the lower film was calculated, so this one may only rest on a shoulder on the way there."]}, "run_times": ["a crystal's r²SCAN+rVV10 relaxation in VASP, with steps from PET-MAD, 11 runs (12 to 24 atoms): 274 to 1,537 s each on 16 vCPUs (AMD EPYC, Intel Xeon).", "a search of the faces with the learned potential PET-MAD, 2 runs (36 atoms): 128 to 482 s each on 16 vCPUs (AMD EPYC).", "a film's r²SCAN+rVV10 relaxation in VASP, with steps from PET-MAD, 6 runs (36 atoms): 575 to 1,001 s each on 16 vCPUs (AMD EPYC, Intel Xeon).", "relaxations with the learned potential PET-MAD, 5 runs (36 atoms): 51 to 79 s each on 8 vCPUs (AMD EPYC, Intel Xeon).", "a film's single points in VASP, in r²SCAN+rVV10, r²SCAN, PBEsol and the LDA, with Bader's charges by critic2 (36 atoms): 573 s on 16 vCPUs (AMD EPYC).", "a film's one-shot HSE06 single point in VASP, after one in r²SCAN+rVV10 (36 atoms): 322 s on 16 vCPUs (Intel Xeon).", "a film's HSE06 single point in VASP, after one in r²SCAN+rVV10 (36 atoms): 2,531 s on 32 vCPUs (Intel Xeon).", "a crystal's single points in VASP, in r²SCAN+rVV10, r²SCAN, PBEsol and the LDA, with Bader's charges by critic2, 2 runs (24 atoms): 333 to 419 s each on 8 vCPUs (AMD EPYC).", "a crystal's one-shot HSE06 single point in VASP, after one in r²SCAN+rVV10, 3 runs (24 atoms): 115 to 330 s each on 16 vCPUs (AMD EPYC).", "a crystal's HSE06 single point in VASP, after one in r²SCAN+rVV10, 4 runs (12 to 24 atoms): 1,148 to 4,087 s each on 32 vCPUs (AMD EPYC).", "a crystal's single points in VASP, in r²SCAN+rVV10, r²SCAN, PBEsol and the LDA, with Bader's charges by critic2, 2 runs (12 to 24 atoms): 179 to 523 s each on 16 vCPUs (AMD EPYC).", "a crystal's one-shot HSE06 single point in VASP, after one in r²SCAN+rVV10 (12 atoms): 197 s on 8 vCPUs (AMD EPYC).", "a crystal's r²SCAN+rVV10 relaxation in VASP, with steps from PET-MAD, 2 runs (12 atoms): 330 to 446 s each on 8 vCPUs (Intel Xeon)."]}